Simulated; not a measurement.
{"formula": "C13H12Cl2N2OZn", "space_group": "P-1", "property": "relaxed structure and formation energy", "method": {"name": "r²SCAN+rVV10", "program": "dft", "known_error": "On molecular and organic crystals with hydrogen in our tests, none with a Hubbard U, it put 14 formation energies 0.1 eV per atom below their measured enthalpies, and made volumes 5% too small, on average. Its competing phases and elements may have used any of our builds. Put on one zero, their energies agreed within 0.13 meV per atom in nine of ten, but about one magnetic run in fifty ended in another state."}, "notes": ["The hull is built from a list of measured and predicted phases of these elements, in the same method. Most of those were relaxed by a learned potential and then loosely by DFT, which in a few left the potential's cell as it was.", "The formation energy leaves out zero-point energy, which matters with so much hydrogen.", "The cohesive energy is relative to free atoms, and not to free molecules.", "An organic compound can lie far above the hull and still keep, since its bonds change only over high barriers.", "The groups are judged by their atoms' distances, and leave out bonds to metals.", "A label such as N1 counts that element's sites, in the structure's order.", "The formation energy is relative to N₂ molecules, H₂ molecules, hcp Zn, graphite, O₂ molecules and Cl₂ molecules.", "Our list of phases has no other structure of this formula, so none was compared.", "In a crystal of molecules, the gap in r²SCAN+rVV10 was typically 35 to 45% narrower than by G₀W₀ in our tests."], "values": {"formation_energy_eV_per_atom": -0.205, "energy_above_hull_meV_per_atom": 217, "cohesive_energy_eV_per_atom": 4.88, "band_gap_eV": 2.25, "gap_is_direct": false, "least_direct_gap_eV": 2.28, "density_g_per_cm3": 1.7, "volume_Å3_per_atom": 10.99, "magnetic_order": "none", "covalent_groups_of_non_metals_per_formula_unit": {"C13H12N2O": 1}, "dimensions_of_bonding": 0, "is_polar": false, "nearest_neighbours_Å": {"H–C": 1.08, "N–C": 1.29, "C–O": 1.33, "N–Zn": 2.04, "Zn–Cl": 2.2}, "neighbours": {"N1 and N2": "2 C at 1.29 to 1.40 Å (120 to 123° apart) and 1 Zn at 2.04 to 2.06 Å", "H1, H2, H3, H4, H5, H6, H7, H8, H9, H10, H11 and H12": "1 C at 1.08 to 1.09 Å", "Zn": "2 N at 2.04 and 2.06 Å and 2 Cl at 2.20 and 2.22 Å [ZnN₂Cl₂, with angles of 82 to 122°]", "C1 and C6": "2 C at 1.39 to 1.45 Å and 1 N at 1.35 to 1.40 Å", "C2, C4, C5, C8, C9, C10, C11 and C12": "1 H at 1.08 to 1.09 Å and 2 C at 1.38 to 1.40 Å (C–C–C 118 to 120°)", "C3": "1 N at 1.33 Å, 1 O at 1.33 Å and 1 C at 1.40 Å", "C7": "1 H at 1.08 Å, 1 N at 1.29 Å and 1 C at 1.45 Å (N–C–C 119°)", "C13": "3 H (1 at 1.08 and 2 at 1.09 Å) and 1 O at 1.44 Å", "O": "2 C at 1.33 and 1.44 Å (118° apart)", "Cl1 and Cl2": "1 Zn at 2.20 to 2.22 Å"}, "lowest_mixture_of_other_formulas": [{"formula": "NH4Cl", "space_group": "P-43m", "share_of_atoms": 0.387, "formation_energy_eV_per_atom": -0.706, "structure_is_from": "the Materials Project"}, {"formula": "C", "share_of_atoms": 0.387}, {"formula": "CH4", "space_group": "I-43m", "share_of_atoms": 0.161, "formation_energy_eV_per_atom": -0.258, "structure_is_from": "the Materials Project"}, {"formula": "ZnO", "space_group": "P6_3mc", "share_of_atoms": 0.065, "formation_energy_eV_per_atom": -1.665, "structure_is_from": "the Materials Project"}], "energy_above_that_mixture_meV_per_atom": 217}, "measured": ["Measured at an unlisted temperature: a = 7.996 Å, b = 9.379 Å, c = 11.060 Å, α = 85.71°, β = 77.61° and γ = 65.13° (Dong et al., Inorganic chemistry, 2015; COD 4344011). The relaxed volume is 7.3% smaller. In the measured cell, the relaxed fractional coordinates put every atom but H within 0.16 Å of its measured place, and every H within 0.32 Å. A measured place of H is often rough, above all where it was found with X-rays, which hardly see H and put it too near the atom that it is bonded to.", "Measured: volume 11.85 Å³/atom (293 K, diffraction)."], "structure": {"cell": {"a": 8.005, "b": 9.03, "c": 10.727, "alpha": 87.63, "beta": 77.08, "gamma": 64.55}, "sites": [["N", "2i", 0.0254, 0.3286, 0.4088], ["N", "2i", 0.0578, 0.5145, 0.212], ["H", "2i", 0.0604, 0.9398, 0.7919], ["H", "2i", 0.0575, 0.2171, 1.0165], ["H", "2i", 0.2004, 0.8316, 0.0208], ["H", "2i", 0.2395, 0.9258, 0.2814], ["H", "2i", 0.2669, 0.6788, 0.8938], ["H", "2i", 0.2633, 0.5814, 0.5896], ["H", "2i", 0.2633, 0.7442, 0.46], ["H", "2i", 0.3163, 0.1735, 0.5067], ["H", "2i", 0.3386, -0.0103, 0.6871], ["H", "2i", 0.368, 0.215, 0.9301], ["H", "2i", 0.4077, 0.3892, 0.7447], ["H", "2i", 0.438, 0.6767, 0.9749], ["Zn", "2i", 0.2613, 0.336, 0.2883], ["C", "2i", 0.0255, 0.228, 0.5123], ["C", "2i", 0.0503, 0.022, 0.7142], ["C", "2i", 0.0779, 0.6087, 0.1165], ["C", "2i", 0.0748, 0.2917, 0.9377], ["C", "2i", 0.119, 0.9016, 0.3267], ["C", "2i", 0.1144, 0.4826, 0.739], ["C", "2i", 0.1256, 0.5845, 0.632], ["C", "2i", 0.1323, 0.7991, 0.4273], ["C", "2i", 0.1951, 0.151, 0.5538], ["C", "2i", 0.2075, 0.0485, 0.6546], ["C", "2i", 0.25, 0.2914, 0.8885], ["C", "2i", 0.2726, 0.3869, 0.7865], ["C", "2i", 0.2896, 0.7035, 0.9859], ["O", "2i", 0.2543, 0.5954, 0.0791], ["Cl", "2i", 0.4012, 0.1094, 0.1593], ["Cl", "2i", 0.4586, 0.3866, 0.3727]], "relaxed_in": "r²SCAN+rVV10", "before_relaxation": {"source": "a measured one from the Crystallography Open Database", "space_group": "P-1", "cell": {"a": 7.996, "b": 9.379, "c": 11.06, "alpha": 85.71, "beta": 77.61, "gamma": 65.13}, "sites": [["N", "2i", 0.0249, 0.3266, 0.4069], ["N", "2i", 0.0523, 0.512, 0.2131], ["H", "2i", 0.0507, 0.9615, 0.7781], ["H", "2i", 0.0749, 0.2286, 0.9961], ["H", "2i", 0.2205, 0.7975, 0.0161], ["H", "2i", 0.2233, 0.9211, 0.295], ["H", "2i", 0.239, 0.6853, 0.911], ["H", "2i", 0.2431, 0.5768, 0.583], ["H", "2i", 0.2433, 0.7532, 0.4609], ["H", "2i", 0.2962, 0.1707, 0.5147], ["H", "2i", 0.3109, 0.004, 0.6832], ["H", "2i", 0.3665, 0.2205, 0.906], ["H", "2i", 0.3986, 0.3743, 0.7358], ["H", "2i", 0.4168, 0.663, 0.9619], ["Zn", "2i", 0.2614, 0.3324, 0.2837], ["C", "2i", 0.0246, 0.2261, 0.5112], ["C", "2i", 0.0445, 0.0273, 0.7104], ["C", "2i", 0.0682, 0.6051, 0.1185], ["C", "2i", 0.0885, 0.2918, 0.9292], ["C", "2i", 0.1194, 0.9018, 0.3328], ["C", "2i", 0.1216, 0.4788, 0.7328], ["C", "2i", 0.1282, 0.5801, 0.6264], ["C", "2i", 0.1315, 0.8016, 0.4322], ["C", "2i", 0.1911, 0.1534, 0.5531], ["C", "2i", 0.1995, 0.0533, 0.654], ["C", "2i", 0.2612, 0.2868, 0.875], ["C", "2i", 0.2809, 0.3793, 0.7744], ["C", "2i", 0.2837, 0.6918, 0.9834], ["O", "2i", 0.2459, 0.5864, 0.0755], ["Cl", "2i", 0.3908, 0.1225, 0.1596], ["Cl", "2i", 0.4557, 0.3851, 0.3675]]}}, "notes_on_the_results": {"notes": ["DFT reaches this structure both by itself and after a learned potential has taken the relaxation's first steps. No distortion of lower symmetry was looked for, except any that an order of spins or orbitals brings, so the crystal may be unstable against one.", "Its volume ends 7% smaller than in the measured structure from which it began. The calculation leaves out thermal and zero-point expansion.", "The strongest bonds, judged by their lengths, form separate ZnC₁₃ON₂H₁₂Cl₂ groups, and the shortest contact between those is H–Cl at 2.48 Å. Between atoms other than H it is C–Cl at 3.32 Å.", "No moments survive from a start with parallel spins.", "The band gap is indirect, from the zone-boundary point k = (0, 0.5, −0.5) to the zone-boundary point k = (0, 0, 0.5). The least direct gap lies at the zone-boundary point k = (0, 0.5, −0.5). Here k is in the reciprocal axes of the conventional cell."]}, "run_times": {"relaxation_and_ground_state": ["The learned potential PET-MAD, first guess at the structure, which DFT may not use (62 atoms): 54 s on 4 vCPUs (AMD EPYC).", "r²SCAN+rVV10 single point, 2 runs (62 atoms, 18 k-points, spin-polarised): 33 to 38 s each on 16 vCPUs (Intel Xeon).", "r²SCAN+rVV10 relaxation, 5 runs (62 atoms): from 10 s (12 k-points, 2 steps) to 74 s (12 k-points, 12 steps) on 16 vCPUs, summing to 2.6 min.", "r²SCAN+rVV10 single point with band energies, 2 runs (62 atoms, 18 k-points): 11 s (bands at 14 k-points) and 43 s (bands at 66 k-points) on 16 vCPUs.", "Together these used 79 vCPU-minutes."]}}